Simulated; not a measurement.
{"formula": "Nd5Ni6In11", "space_group": "Cmmm", "property": "relaxed structure and formation energy", "method": {"name": "r²SCAN", "program": "our DFT code", "known_error": "On compounds of trivalent lanthanides with 4f in the core in our tests, it missed measured volumes by 1.5% and five formation enthalpies by 0.1 eV per atom on average. Its competing phases and elements may have used any of our builds. Put on one zero, their energies agreed within 0.13 meV per atom in nine of ten, but about one magnetic run in fifty ended in another state."}, "notes": ["A learned potential took the relaxation's first steps, and DFT finished it. No distortion of lower symmetry was looked for, except any that an order of spins or orbitals brings, so the crystal may be unstable against one.", "The hull is built from a list of measured and predicted phases of these elements, in the same method. Most of those were relaxed by a learned potential and then loosely by DFT, which in a few left the potential's cell as it was.", "The states at the Fermi level are averaged over about 0.1 eV.", "A label such as Nd1 counts that element's sites, in the structure's order.", "The formation energy is relative to double hcp Nd, ferromagnetic fcc Ni and tetragonal In.", "Our list of phases has no other structure of this formula, so none was compared.", "Nd is calculated as trivalent, with its 4f electrons held in the core, so their moment and levels are left out. Its PAW file is pslibrary's, regenerated with an added f projector that was set by agreement with VASP.", "Holding 4f in the core leaves false steps in formation energy from one lanthanide to the next. The energy above the hull mostly cancels these steps. A frozen 4f shell overstates the lanthanides' contraction."], "structure": {"cell": {"a": 14.566, "b": 14.6, "c": 4.395}, "sites": [["Nd", "2a", 0, 0, 0], ["Nd", "8q", 0.173, 0.363, 0.5], ["Ni", "4g", 0.4073, 0, 0], ["Ni", "8q", 0.1381, 0.0831, 0.5], ["In", "2c", 0.5, 0, 0.5], ["In", "4g", 0.2253, 0, 0], ["In", "4i", 0, 0.3396, 0], ["In", "4j", 0, 0.1938, 0.5], ["In", "8p", 0.1561, 0.1914, 0]], "relaxed_in": "r²SCAN", "before_relaxation": {"source": "a calculated one from the Materials Project", "space_group": "Cmmm", "cell": {"a": 14.648, "b": 14.697, "c": 4.411}, "sites": [["Nd", "2a", 0, 0, 0], ["Nd", "8q", 0.1735, 0.3633, 0.5], ["Ni", "4g", 0.406, 0, 0], ["Ni", "8q", 0.1377, 0.083, 0.5], ["In", "2c", 0.5, 0, 0.5], ["In", "4g", 0.2249, 0, 0], ["In", "4i", 0, 0.3395, 0], ["In", "4j", 0, 0.196, 0.5], ["In", "8p", 0.1564, 0.1927, 0]]}}, "values": {"formation_energy_eV_per_atom": -0.501, "energy_above_hull_meV_per_atom": 0, "band_gap_eV": 0.0, "states_at_fermi_level_per_eV_per_atom": 0.36, "unenhanced_sommerfeld_coefficient_mJ_per_K2_per_mol_of_atoms": 0.86, "density_g_per_cm3": 8.3, "volume_Å3_per_atom": 21.24, "magnetic_order_without_4f_moments": "none", "dimensions_of_bonding": 3, "is_polar": false, "nearest_neighbours_Å": {"Ni–Ni": 2.43, "Ni–In": 2.58, "Nd–Ni": 2.86}, "neighbours": {"Nd1": "8 Ni at 3.22 Å and 10 In (2 at 3.28, 4 at 3.58 and 4 at 3.60 Å)", "Nd2": "3 Ni (1 at 2.86 and 2 at 3.19 Å) and 10 In at 3.22 to 3.53 Å", "Ni1": "5 In (2 at 2.58, 1 at 2.65 and 2 at 2.70 Å), 1 Ni at 2.70 Å and 4 Nd at 3.19 Å", "Ni2": "1 Ni at 2.43 Å, 5 In (1 at 2.58, 2 at 2.72 and 2 at 2.81 Å) and 3 Nd (1 at 2.86 and 2 at 3.22 Å)", "In1": "4 Ni at 2.58 Å, 4 In at 3.21 Å and 4 Nd at 3.22 Å", "In2": "5 Ni (1 at 2.65 and 4 at 2.81 Å), 2 In at 2.97 Å and 5 Nd (1 at 3.28 and 4 at 3.32 Å)", "In3": "2 Ni at 2.70 Å (60° apart), 6 In (2 at 3.06, 2 at 3.14 and 2 at 3.21 Å) and 4 Nd at 3.36 Å [distorted cuboctahedron]", "In4": "2 Ni at 2.58 Å (102° apart), 6 In (2 at 3.06 and 4 at 3.16 Å) and 4 Nd (2 at 3.53 and 2 at 3.58 Å) [cuboctahedron]", "In5": "2 Ni at 2.72 Å, 5 In at 2.97 to 3.23 Å and 5 Nd (2 at 3.34, 2 at 3.41 and 1 at 3.60 Å)"}, "shortest_distances_of_other_pairs_Å": {"Nd–Nd": 3.99}, "lowest_mixture_of_other_formulas": [{"formula": "NdNiIn2", "space_group": "Cmcm", "share_of_atoms": 0.909, "formation_energy_eV_per_atom": -0.525, "structure_is_from": "the Materials Project"}, {"formula": "NiIn", "space_group": "P6/mmm", "share_of_atoms": 0.091, "formation_energy_eV_per_atom": -0.222, "structure_is_from": "the Materials Project"}], "energy_above_that_mixture_meV_per_atom": -4}, "notes_on_the_results": {"notes": ["The relaxed crystal is itself among the listed phases, one from the Materials Project, and the Materials Project or the COD lists a sample in its space group.", "No lower state came from starting with parallel or opposed spins."]}, "run_times": {"relaxation_and_ground_state": ["The learned potential PET-OMat, first guess at the structure, which DFT may not use (22 atoms): 7 s on 4 vCPUs (AMD EPYC).", "Our DFT code, r²SCAN single point, 2 runs (22 atoms): 27 s (64 k-points, light settings) and 59 s (24 k-points, spin-polarised) on 4 vCPUs (AMD EPYC).", "Our DFT code, r²SCAN single point, 9 runs: from 16 s (22 atoms, 64 k-points, spin-polarised, light settings) to 44 s (44 atoms, 32 k-points, spin-polarised, light settings) on 16 vCPUs (AMD EPYC), summing to 3.9 min.", "Our DFT code, r²SCAN relaxation (22 atoms, 80 k-points, 5 steps): 24 s on 16 vCPUs (AMD EPYC).", "Our DFT code, r²SCAN single point with band energies (22 atoms, 96 k-points, bands at 112 k-points): 34 s on 16 vCPUs (AMD EPYC).", "Together these used 84 vCPU-minutes."]}}